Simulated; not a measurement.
{"material": "amorphous TiO₂ on GaN", "family": "amorphous insulators on GaN and silicon carbide", "design": {"channel": "GaN", "host": "Ti", "guest": null, "share": 0.4, "nitrogen": 0}, "what": "one periodic stack of amorphous TiO₂ and GaN(0001), with two interfaces", "formula": "Ga120Ti36H18N120O81", "method": "Quenched from the melt with the learned potential PET-MAD, and partly relaxed in r²SCAN with the channel's inner planes held. The barriers use this stack's line-up, HSE06 edges for the channel, and dielectric-dependent PBE0 edges for the vibrating glass. The channel is two mirrored halves, whose backs are capped with hydrogen and face each other across a gap.", "check_against_measurements": {"summary": "Barriers for holes were compared with 18 photoemission values from three groups, mostly of simple oxides on GaN. A change of insulator within one group's values was 0.63 eV off, against 1.03 eV for predicting no change, but among the metal oxides alone it was hardly better than predicting no change. Barriers for electrons failed the same check (1.6 eV off, no better than no change), and oxynitrides, the interface's own dipole and the other properties are unchecked.", "properties": {"barrier for holes": {"bar": "missed, with an error in a change of 0.63 eV, where 0.5 was allowed and predicting no change gives 1.03", "least_change_taken_as_resolved": "0.65 eV"}}, "failed": {"barrier for electrons": "an error in a change of 1.63 eV, against a bar of 0.50 and 1.60 for predicting no change"}}, "caveats": ["The hybrid's gaps of these glasses can miss those of real films by about 2 eV either way. Silica's is 9.9 eV against a measured 8.9 (Afanas'ev and Stesmans, 2000), and MgO's barriers on GaN are 2.3 eV for holes and 0.1 for electrons, against a measured 1.2 and 2.8 (Supardan and colleagues, 2019)."], "caution": "Some of these results are doubtful; see the notes after them.", "against_photoemission": "In this design's mean, the insulator's conduction edge over the channel's valence edge is 0.48 eV above one group's measured value, and the barrier for holes is 0.53 eV above one group's measured value.", "quench_ps": 13.8, "barriers_ev": {"electrons": 0.615, "holes": 0.893}, "r2scan_gap_at_one_k_point_ev": 2.171, "largest_force_left_ev_angstrom": 0.041, "structure_from_learned_potential": {"lattice_angstrom": [[9.567, 5.524, 0.0], [-9.567, 5.524, 0.0], [0.0, 0.0, 46.26]], "sites_fractional": [["Ga", 0.9987, 0.5043, 0.6049], ["Ga", 0.1661, 0.8351, 0.6067], ["Ga", 0.9976, 0.0025, 0.6065], ["Ga", 0.1515, 0.3289, 0.6077], ["Ga", 0.3286, 0.666, 0.6064], ["Ga", 0.328, 0.1702, 0.6076], ["Ga", 0.498, 0.5066, 0.6068], ["Ga", 0.6639, 0.8386, 0.6062], ["Ga", 0.4944, 0.0045, 0.6072], ["Ga", 0.66, 0.3378, 0.6048], ["Ga", 0.8304, 0.6717, 0.6065], ["Ga", 0.8237, 0.1729, 0.6059], ["N", 0.1657, 0.6702, 0.5917], ["N", 0.3286, 0.0038, 0.5929], ["N", 0.1624, 0.17, 0.5928], ["N", 0.3237, 0.4953, 0.5938], ["N", 0.4952, 0.8364, 0.5936], ["N", 0.4917, 0.3374, 0.5925], ["N", 0.6651, 0.6718, 0.5919], ["N", 0.8315, 0.0073, 0.5936], ["N", 0.6575, 0.1685, 0.5914], ["N", 0.8307, 0.5045, 0.593], ["N", 0.999, 0.8354, 0.5927], ["N", 0.9931, 0.335, 0.5918], ["Ga", 0.167, 0.6676, 0.5501], ["Ga", 0.3328, 0.0006, 0.5508], ["Ga", 0.1666, 0.1674, 0.5508], ["Ga", 0.3317, 0.4987, 0.5511], ["Ga", 0.4993, 0.8339, 0.5509], ["Ga", 0.498, 0.3336, 0.5505], ["Ga", 0.6666, 0.6672, 0.5503], ["Ga", 0.8335, 0.0012, 0.5508], ["Ga", 0.6653, 0.1664, 0.5499], ["Ga", 0.8332, 0.5009, 0.5504], ["Ga", 0.0003, 0.8335, 0.5506], ["Ga", 0.9997, 0.3333, 0.5501], ["N", 0.0, 0.5, 0.5365], ["N", 0.1667, 0.8333, 0.5365], ["N", 0.0, 0.0, 0.5365], ["N", 0.1667, 0.3333, 0.5365], ["N", 0.3333, 0.6667, 0.5365], ["N", 0.3333, 0.1667, 0.5365], ["N", 0.5, 0.5, 0.5365], ["N", 0.6667, 0.8333, 0.5365], ["N", 0.5, 0.0, 0.5365], ["N", 0.6667, 0.3333, 0.5365], ["N", 0.8333, 0.6667, 0.5365], ["N", 0.8333, 0.1667, 0.5365], ["Ga", 0.0, 0.5, 0.4942], ["Ga", 0.1667, 0.8333, 0.4942], ["Ga", 0.0, 0.0, 0.4942], ["Ga", 0.1667, 0.3333, 0.4942], ["Ga", 0.3333, 0.6667, 0.4942], ["Ga", 0.3333, 0.1667, 0.4942], ["Ga", 0.5, 0.5, 0.4942], ["Ga", 0.6667, 0.8333, 0.4942], ["Ga", 0.5, 0.0, 0.4942], ["Ga", 0.6667, 0.3333, 0.4942], ["Ga", 0.8333, 0.6667, 0.4942], ["Ga", 0.8333, 0.1667, 0.4942], ["N", 0.1667, 0.6667, 0.4804], ["N", 0.3333, 1.0, 0.4804], ["N", 0.1667, 0.1667, 0.4804], ["N", 0.3333, 0.5, 0.4804], ["N", 0.5, 0.8333, 0.4804], ["N", 0.5, 0.3333, 0.4804], ["N", 0.6667, 0.6667, 0.4804], ["N", 0.8333, 1.0, 0.4804], ["N", 0.6667, 0.1667, 0.4804], ["N", 0.8333, 0.5, 0.4804], ["N", 0.0, 0.8333, 0.4804], ["N", 1.0, 0.3333, 0.4804], ["Ga", 0.1667, 0.6667, 0.4381], ["Ga", 0.3333, 1.0, 0.4381], ["Ga", 0.1667, 0.1667, 0.4381], ["Ga", 0.3333, 0.5, 0.4381], ["Ga", 0.5, 0.8333, 0.4381], ["Ga", 0.5, 0.3333, 0.4381], ["Ga", 0.6667, 0.6667, 0.4381], ["Ga", 0.8333, 1.0, 0.4381], ["Ga", 0.6667, 0.1667, 0.4381], ["Ga", 0.8333, 0.5, 0.4381], ["Ga", 0.0, 0.8333, 0.4381], ["Ga", 1.0, 0.3333, 0.4381], ["N", 0.0, 0.5, 0.4243], ["N", 0.1667, 0.8333, 0.4243], ["N", 0.0, 0.0, 0.4243], ["N", 0.1667, 0.3333, 0.4243], ["N", 0.3333, 0.6667, 0.4243], ["N", 0.3333, 0.1667, 0.4243], ["N", 0.5, 0.5, 0.4243], ["N", 0.6667, 0.8333, 0.4243], ["N", 0.5, 0.0, 0.4243], ["N", 0.6667, 0.3333, 0.4243], ["N", 0.8333, 0.6667, 0.4243], ["N", 0.8333, 0.1667, 0.4243], ["Ga", 0.0, 0.5, 0.3819], ["Ga", 0.1667, 0.8333, 0.3819], ["Ga", 0.0, 0.0, 0.3819], ["Ga", 0.1667, 0.3333, 0.3819], ["Ga", 0.3333, 0.6667, 0.3819], ["Ga", 0.3333, 0.1667, 0.3819], ["Ga", 0.5, 0.5, 0.3819], ["Ga", 0.6667, 0.8333, 0.3819], ["Ga", 0.5, 0.0, 0.3819], ["Ga", 0.6667, 0.3333, 0.3819], ["Ga", 0.8333, 0.6667, 0.3819], ["Ga", 0.8333, 0.1667, 0.3819], ["N", 0.1667, 0.6667, 0.3681], ["N", 0.3333, 1.0, 0.3681], ["N", 0.1667, 0.1667, 0.3681], ["N", 0.3333, 0.5, 0.3681], ["N", 0.5, 0.8333, 0.3681], ["N", 0.5, 0.3333, 0.3681], ["N", 0.6667, 0.6667, 0.3681], ["N", 0.8333, 1.0, 0.3681], ["N", 0.6667, 0.1667, 0.3681], ["N", 0.8333, 0.5, 0.3681], ["N", 0.0, 0.8333, 0.3681], ["N", 1.0, 0.3333, 0.3681], ["H", 0.3333, 1.0, 0.3461], ["H", 0.1667, 0.1667, 0.3461], ["H", 0.3333, 0.5, 0.3461], ["H", 0.5, 0.8333, 0.3461], ["H", 0.6667, 0.6667, 0.3461], ["H", 0.6667, 0.1667, 0.3461], ["H", 0.8333, 0.5, 0.3461], ["H", 0.0, 0.8333, 0.3461], ["H", 1.0, 0.3333, 0.3461], ["Ga", 0.9983, 0.4979, 0.9983], ["Ga", 0.1651, 0.8329, 0.0005], ["Ga", 0.0032, 0.0017, 0.0022], ["Ga", 0.1687, 0.3356, 0.9997], ["Ga", 0.3363, 0.6726, 0.0011], ["Ga", 0.3322, 0.1651, 0.0009], ["Ga", 0.4995, 0.5, 0.0016], ["Ga", 0.6716, 0.8352, 0.0016], ["Ga", 0.4997, 0.0025, 0.9996], ["Ga", 0.6644, 0.3314, 0.9973], ["Ga", 0.8281, 0.6639, 0.0022], ["Ga", 0.8383, 0.1633, 0.9995], ["N", 0.1632, 0.6644, 0.0134], ["N", 0.3323, 0.9991, 0.0145], ["N", 0.1684, 0.1699, 0.0149], ["N", 0.3334, 0.5042, 0.014], ["N", 0.5061, 0.8396, 0.0142], ["N", 0.5008, 0.3307, 0.0141], ["N", 0.663, 0.6665, 0.0155], ["N", 0.8369, 0.0014, 0.0154], ["N", 0.671, 0.168, 0.0118], ["N", 0.8317, 0.4954, 0.0132], ["N", 0.9976, 0.8304, 0.0142], ["N", 0.0008, 0.3336, 0.0129], ["Ga", 0.1656, 0.6659, 0.0558], ["Ga", 0.3334, 1.0, 0.0563], ["Ga", 0.1673, 0.1676, 0.0565], ["Ga", 0.3332, 0.5005, 0.0561], ["Ga", 0.5012, 0.8346, 0.0562], ["Ga", 0.5007, 0.3327, 0.056], ["Ga", 0.666, 0.6667, 0.057], ["Ga", 0.8338, 0.0006, 0.0568], ["Ga", 0.6675, 0.1673, 0.0551], ["Ga", 0.833, 0.4983, 0.0556], ["Ga", 0.9999, 0.8329, 0.0564], ["Ga", 0.0003, 0.3336, 0.0555], ["N", 0.0, 0.5, 0.07], ["N", 0.1667, 0.8333, 0.07], ["N", 0.0, 0.0, 0.07], ["N", 0.1667, 0.3333, 0.07], ["N", 0.3333, 0.6667, 0.07], ["N", 0.3333, 0.1667, 0.07], ["N", 0.5, 0.5, 0.07], ["N", 0.6667, 0.8333, 0.07], ["N", 0.5, 0.0, 0.07], ["N", 0.6667, 0.3333, 0.07], ["N", 0.8333, 0.6667, 0.07], ["N", 0.8333, 0.1667, 0.07], ["Ga", 0.0, 0.5, 0.1123], ["Ga", 0.1667, 0.8333, 0.1123], ["Ga", 0.0, 0.0, 0.1123], ["Ga", 0.1667, 0.3333, 0.1123], ["Ga", 0.3333, 0.6667, 0.1123], ["Ga", 0.3333, 0.1667, 0.1123], ["Ga", 0.5, 0.5, 0.1123], ["Ga", 0.6667, 0.8333, 0.1123], ["Ga", 0.5, 0.0, 0.1123], ["Ga", 0.6667, 0.3333, 0.1123], ["Ga", 0.8333, 0.6667, 0.1123], ["Ga", 0.8333, 0.1667, 0.1123], ["N", 0.1667, 0.6667, 0.1261], ["N", 0.3333, 1.0, 0.1261], ["N", 0.1667, 0.1667, 0.1261], ["N", 0.3333, 0.5, 0.1261], ["N", 0.5, 0.8333, 0.1261], ["N", 0.5, 0.3333, 0.1261], ["N", 0.6667, 0.6667, 0.1261], ["N", 0.8333, 1.0, 0.1261], ["N", 0.6667, 0.1667, 0.1261], ["N", 0.8333, 0.5, 0.1261], ["N", 0.0, 0.8333, 0.1261], ["N", 1.0, 0.3333, 0.1261], ["Ga", 0.1667, 0.6667, 0.1684], ["Ga", 0.3333, 1.0, 0.1684], ["Ga", 0.1667, 0.1667, 0.1684], ["Ga", 0.3333, 0.5, 0.1684], ["Ga", 0.5, 0.8333, 0.1684], ["Ga", 0.5, 0.3333, 0.1684], ["Ga", 0.6667, 0.6667, 0.1684], ["Ga", 0.8333, 1.0, 0.1684], ["Ga", 0.6667, 0.1667, 0.1684], ["Ga", 0.8333, 0.5, 0.1684], ["Ga", 0.0, 0.8333, 0.1684], ["Ga", 1.0, 0.3333, 0.1684], ["N", 0.0, 0.5, 0.1823], ["N", 0.1667, 0.8333, 0.1823], ["N", 0.0, 0.0, 0.1823], ["N", 0.1667, 0.3333, 0.1823], ["N", 0.3333, 0.6667, 0.1823], ["N", 0.3333, 0.1667, 0.1823], ["N", 0.5, 0.5, 0.1823], ["N", 0.6667, 0.8333, 0.1823], ["N", 0.5, 0.0, 0.1823], ["N", 0.6667, 0.3333, 0.1823], ["N", 0.8333, 0.6667, 0.1823], ["N", 0.8333, 0.1667, 0.1823], ["Ga", 0.0, 0.5, 0.2246], ["Ga", 0.1667, 0.8333, 0.2246], ["Ga", 0.0, 0.0, 0.2246], ["Ga", 0.1667, 0.3333, 0.2246], ["Ga", 0.3333, 0.6667, 0.2246], ["Ga", 0.3333, 0.1667, 0.2246], ["Ga", 0.5, 0.5, 0.2246], ["Ga", 0.6667, 0.8333, 0.2246], ["Ga", 0.5, 0.0, 0.2246], ["Ga", 0.6667, 0.3333, 0.2246], ["Ga", 0.8333, 0.6667, 0.2246], ["Ga", 0.8333, 0.1667, 0.2246], ["N", 0.1667, 0.6667, 0.2384], ["N", 0.3333, 1.0, 0.2384], ["N", 0.1667, 0.1667, 0.2384], ["N", 0.3333, 0.5, 0.2384], ["N", 0.5, 0.8333, 0.2384], ["N", 0.5, 0.3333, 0.2384], ["N", 0.6667, 0.6667, 0.2384], ["N", 0.8333, 1.0, 0.2384], ["N", 0.6667, 0.1667, 0.2384], ["N", 0.8333, 0.5, 0.2384], ["N", 0.0, 0.8333, 0.2384], ["N", 1.0, 0.3333, 0.2384], ["H", 0.3333, 1.0, 0.2605], ["H", 0.1667, 0.1667, 0.2605], ["H", 0.3333, 0.5, 0.2605], ["H", 0.5, 0.8333, 0.2605], ["H", 0.6667, 0.6667, 0.2605], ["H", 0.6667, 0.1667, 0.2605], ["H", 0.8333, 0.5, 0.2605], ["H", 0.0, 0.8333, 0.2605], ["H", 1.0, 0.3333, 0.2605], ["O", 0.7613, 0.2232, 0.9163], ["Ti", 0.2184, 0.8395, 0.8762], ["O", 0.5088, 0.1911, 0.8971], ["O", 0.629, 0.3498, 0.6435], ["Ti", 0.5787, 0.1534, 0.9261], ["O", 0.1766, 0.8527, 0.9605], ["O", 0.4871, 0.3826, 0.9165], ["Ti", 0.8645, 0.7102, 0.8954], ["O", 0.5191, 0.5668, 0.6447], ["O", 0.8793, 0.1557, 0.6903], ["O", 0.9141, 0.9124, 0.7443], ["O", 0.4437, 0.9315, 0.8164], ["Ti", 0.2939, 0.9731, 0.818], ["O", 0.1903, 0.3474, 0.96], ["Ti", 0.1514, 0.0025, 0.9347], ["O", 0.8327, 0.7034, 0.6464], ["O", 0.725, 0.8582, 0.9631], ["Ti", 0.1551, 0.2625, 0.8831], ["O", 0.0412, 0.4466, 0.9044], ["O", 0.8556, 0.8554, 0.6899], ["O", 0.2984, 0.4291, 0.9032], ["O", 0.8711, 0.1459, 0.9597], ["Ti", 0.1614, 0.5496, 0.7307], ["Ti", 0.2584, 0.5814, 0.8867], ["O", 0.3088, 0.0859, 0.7403], ["O", 0.2986, 0.3654, 0.6802], ["O", 0.3712, 0.1569, 0.8183], ["Ti", 0.3736, 0.7839, 0.7849], ["O", 0.483, 0.1638, 0.6906], ["O", 0.1776, 0.8224, 0.6471], ["O", 0.6758, 0.9274, 0.7237], ["Ti", 0.62, 0.0671, 0.8279], ["O", 0.6151, 0.2209, 0.8424], ["O", 0.4971, 0.9425, 0.9117], ["O", 0.3528, 0.0048, 0.86], ["O", 0.1601, 0.9946, 0.6881], ["Ti", 0.1575, 0.6456, 0.6682], ["O", 0.2498, 0.9414, 0.9119], ["O", 0.2787, 0.6184, 0.6967], ["O", 0.3153, 0.8844, 0.7005], ["O", 0.4918, 0.0407, 0.6464], ["Ti", 0.0222, 0.5777, 0.9227], ["O", 0.7735, 0.6209, 0.9648], ["O", 0.99, 0.5503, 0.8285], ["O", 0.8391, 0.6989, 0.8565], ["O", 0.7825, 0.3501, 0.6911], ["O", 0.0984, 0.8481, 0.7402], ["Ti", 0.4586, 0.215, 0.8551], ["Ti", 0.8546, 0.969, 0.939], ["O", 0.0229, 0.9982, 0.6458], ["Ti", 0.3428, 0.0161, 0.673], ["O", 0.6499, 0.9717, 0.8565], ["O", 0.9055, 0.7171, 0.7917], ["Ti", 0.4983, 0.5049, 0.8891], ["Ti", 0.3872, 0.5551, 0.6746], ["O", 0.1989, 0.1669, 0.9157], ["O", 0.0361, 0.7128, 0.8913], ["O", 0.4896, 0.9861, 0.7545], ["Ti", 0.8954, 0.5252, 0.7094], ["Ti", 0.9177, 0.7519, 0.7521], ["O", 0.5482, 0.6549, 0.6943], ["Ti", 0.6858, 0.7264, 0.6662], ["Ti", 0.9974, 0.8477, 0.6699], ["O", 0.9596, 0.8826, 0.9162], ["Ti", 0.1284, 0.0443, 0.7369], ["O", 0.9902, 0.4815, 0.9576], ["Ti", 0.9451, 0.3082, 0.6693], ["Ti", 0.117, 0.4897, 0.8238], ["O", 0.2524, 0.8757, 0.784], ["Ti", 0.9518, 0.6921, 0.8275], ["Ti", 0.1711, 0.1805, 0.6709], ["O", 0.4788, 0.0278, 0.9601], ["O", 0.0405, 0.4683, 0.6951], ["O", 0.0272, 0.5059, 0.6443], ["O", 0.4612, 0.6708, 0.885], ["O", 0.2609, 0.7086, 0.8613], ["O", 0.2835, 0.7183, 0.7491], ["O", 0.039, 0.3323, 0.8027], ["O", 0.3055, 0.1615, 0.961], ["O", 0.5536, 0.8176, 0.7795], ["Ti", 0.3071, 0.921, 0.7396], ["O", 0.0822, 0.2729, 0.6472], ["O", 0.6421, 0.3223, 0.956], ["Ti", 0.854, 0.0133, 0.716], ["O", 0.1217, 0.8445, 0.8394], ["O", 0.2158, 0.1905, 0.8603], ["O", 0.6721, 0.6266, 0.9071], ["O", 0.0171, 0.0028, 0.9624], ["O", 0.7162, 0.095, 0.7961], ["O", 0.6729, 0.8531, 0.646], ["Ti", 0.5834, 0.8718, 0.8888], ["Ti", 0.9328, 0.2761, 0.9284], ["O", 0.9966, 0.5446, 0.7422], ["O", 0.7955, 0.2243, 0.6431], ["O", 0.806, 0.6084, 0.728], ["O", 0.5052, 0.4071, 0.8596], ["O", 0.4867, 0.469, 0.9626], ["O", 0.3103, 0.6455, 0.6461], ["O", 0.3566, 0.7401, 0.964], ["O", 0.1213, 0.1428, 0.7691], ["O", 0.2697, 0.6211, 0.8049], ["O", 0.8362, 0.5412, 0.917], ["Ti", 0.6624, 0.4944, 0.9398], ["O", 0.1655, 0.431, 0.8587], ["Ti", 0.3377, 0.8566, 0.9411], ["Ti", 0.0378, 0.2456, 0.7682], ["Ti", 0.6496, 0.985, 0.761], ["O", 0.978, 0.1747, 0.906], ["O", 0.1541, 0.4005, 0.747], ["O", 0.8686, 0.1267, 0.7505], ["O", 0.3018, 0.1555, 0.6478], ["Ti", 0.3216, 0.322, 0.9416], ["O", 0.0856, 0.1419, 0.7095], ["Ti", 0.6361, 0.2292, 0.6664], ["O", 0.2292, 0.6913, 0.9154], ["O", 0.7378, 0.9125, 0.9071], ["O", 0.011, 0.6827, 0.6867]]}, "structure_after_r2scan": {"lattice_angstrom": [[9.567, 5.524, 0.0], [-9.567, 5.524, 0.0], [0.0, 0.0, 46.26]], "sites_fractional": [["Ga", 0.0018, 0.501, 0.6051], ["Ga", 0.1688, 0.8324, 0.6067], ["Ga", 0.0012, 0.0001, 0.6069], ["Ga", 0.1555, 0.3264, 0.6076], ["Ga", 0.332, 0.6638, 0.6063], ["Ga", 0.331, 0.1679, 0.6075], ["Ga", 0.5015, 0.5054, 0.6065], ["Ga", 0.6675, 0.8362, 0.6065], ["Ga", 0.4981, 0.003, 0.6067], ["Ga", 0.6635, 0.3363, 0.6045], ["Ga", 0.8337, 0.6695, 0.6063], ["Ga", 0.8272, 0.1699, 0.6056], ["N", 0.1683, 0.6676, 0.5918], ["N", 0.3316, 0.0019, 0.5929], ["N", 0.1655, 0.1673, 0.5927], ["N", 0.3272, 0.4939, 0.5936], ["N", 0.4989, 0.8347, 0.5936], ["N", 0.4953, 0.3358, 0.5926], ["N", 0.6686, 0.6706, 0.5918], ["N", 0.8349, 0.0047, 0.5936], ["N", 0.6615, 0.1677, 0.5913], ["N", 0.8344, 0.5027, 0.593], ["N", 0.0021, 0.8337, 0.5926], ["N", 0.9963, 0.3323, 0.5918], ["Ga", 0.1672, 0.6673, 0.5502], ["Ga", 0.333, 0.0004, 0.5508], ["Ga", 0.1669, 0.1671, 0.5508], ["Ga", 0.332, 0.4984, 0.551], ["Ga", 0.4999, 0.8337, 0.5509], ["Ga", 0.4984, 0.3334, 0.5505], ["Ga", 0.6671, 0.6672, 0.5502], ["Ga", 0.834, 0.0008, 0.5509], ["Ga", 0.6658, 0.1664, 0.5499], ["Ga", 0.8338, 0.5009, 0.5504], ["Ga", 0.0006, 0.8334, 0.5506], ["Ga", 0.0001, 0.3331, 0.5501], ["N", 0.0, 0.5, 0.5365], ["N", 0.1667, 0.8333, 0.5365], ["N", 0.0, 0.0, 0.5365], ["N", 0.1667, 0.3333, 0.5365], ["N", 0.3333, 0.6667, 0.5365], ["N", 0.3333, 0.1667, 0.5365], ["N", 0.5, 0.5, 0.5365], ["N", 0.6667, 0.8333, 0.5365], ["N", 0.5, 0.0, 0.5365], ["N", 0.6667, 0.3333, 0.5365], ["N", 0.8333, 0.6667, 0.5365], ["N", 0.8333, 0.1667, 0.5365], ["Ga", 0.0, 0.5, 0.4942], ["Ga", 0.1667, 0.8333, 0.4942], ["Ga", 0.0, 0.0, 0.4942], ["Ga", 0.1667, 0.3333, 0.4942], ["Ga", 0.3333, 0.6667, 0.4942], ["Ga", 0.3333, 0.1667, 0.4942], ["Ga", 0.5, 0.5, 0.4942], ["Ga", 0.6667, 0.8333, 0.4942], ["Ga", 0.5, 0.0, 0.4942], ["Ga", 0.6667, 0.3333, 0.4942], ["Ga", 0.8333, 0.6667, 0.4942], ["Ga", 0.8333, 0.1667, 0.4942], ["N", 0.1667, 0.6667, 0.4804], ["N", 0.3333, 1.0, 0.4804], ["N", 0.1667, 0.1667, 0.4804], ["N", 0.3333, 0.5, 0.4804], ["N", 0.5, 0.8333, 0.4804], ["N", 0.5, 0.3333, 0.4804], ["N", 0.6667, 0.6667, 0.4804], ["N", 0.8333, 1.0, 0.4804], ["N", 0.6667, 0.1667, 0.4804], ["N", 0.8333, 0.5, 0.4804], ["N", 0.0, 0.8333, 0.4804], ["N", 1.0, 0.3333, 0.4804], ["Ga", 0.1667, 0.6667, 0.4381], ["Ga", 0.3333, 1.0, 0.4381], ["Ga", 0.1667, 0.1667, 0.4381], ["Ga", 0.3333, 0.5, 0.4381], ["Ga", 0.5, 0.8333, 0.4381], ["Ga", 0.5, 0.3333, 0.4381], ["Ga", 0.6667, 0.6667, 0.4381], ["Ga", 0.8333, 1.0, 0.4381], ["Ga", 0.6667, 0.1667, 0.4381], ["Ga", 0.8333, 0.5, 0.4381], ["Ga", 0.0, 0.8333, 0.4381], ["Ga", 1.0, 0.3333, 0.4381], ["N", 0.0, 0.5, 0.4243], ["N", 0.1667, 0.8333, 0.4243], ["N", 0.0, 0.0, 0.4243], ["N", 0.1667, 0.3333, 0.4243], ["N", 0.3333, 0.6667, 0.4243], ["N", 0.3333, 0.1667, 0.4243], ["N", 0.5, 0.5, 0.4243], ["N", 0.6667, 0.8333, 0.4243], ["N", 0.5, 0.0, 0.4243], ["N", 0.6667, 0.3333, 0.4243], ["N", 0.8333, 0.6667, 0.4243], ["N", 0.8333, 0.1667, 0.4243], ["Ga", 0.0, 0.5, 0.3819], ["Ga", 0.1667, 0.8333, 0.3819], ["Ga", 0.0, 0.0, 0.3819], ["Ga", 0.1667, 0.3333, 0.3819], ["Ga", 0.3333, 0.6667, 0.3819], ["Ga", 0.3333, 0.1667, 0.3819], ["Ga", 0.5, 0.5, 0.3819], ["Ga", 0.6667, 0.8333, 0.3819], ["Ga", 0.5, 0.0, 0.3819], ["Ga", 0.6667, 0.3333, 0.3819], ["Ga", 0.8333, 0.6667, 0.3819], ["Ga", 0.8333, 0.1667, 0.3819], ["N", 0.1667, 0.6667, 0.3681], ["N", 0.3333, 1.0, 0.3681], ["N", 0.1667, 0.1667, 0.3681], ["N", 0.3333, 0.5, 0.3681], ["N", 0.5, 0.8333, 0.3681], ["N", 0.5, 0.3333, 0.3681], ["N", 0.6667, 0.6667, 0.3681], ["N", 0.8333, 1.0, 0.3681], ["N", 0.6667, 0.1667, 0.3681], ["N", 0.8333, 0.5, 0.3681], ["N", 0.0, 0.8333, 0.3681], ["N", 1.0, 0.3333, 0.3681], ["H", 0.3333, 1.0, 0.3461], ["H", 0.1667, 0.1667, 0.3461], ["H", 0.3333, 0.5, 0.3461], ["H", 0.5, 0.8333, 0.3461], ["H", 0.6667, 0.6667, 0.3461], ["H", 0.6667, 0.1667, 0.3461], ["H", 0.8333, 0.5, 0.3461], ["H", 0.0, 0.8333, 0.3461], ["H", 1.0, 0.3333, 0.3461], ["Ga", 0.0002, 0.4969, 0.9988], ["Ga", 0.1668, 0.8317, 0.0001], ["Ga", 0.0042, 0.0003, 0.0015], ["Ga", 0.1689, 0.3335, 0.9987], ["Ga", 0.3372, 0.6709, 0.001], ["Ga", 0.3329, 0.1641, 0.0004], ["Ga", 0.5, 0.4982, 0.0006], ["Ga", 0.6731, 0.835, 0.0009], ["Ga", 0.501, 0.0018, 0.0004], ["Ga", 0.6662, 0.3301, 0.9978], ["Ga", 0.8282, 0.6624, 0.0016], ["Ga", 0.8388, 0.1616, 0.0011], ["N", 0.1652, 0.664, 0.0135], ["N", 0.3331, 0.9985, 0.0144], ["N", 0.1691, 0.1688, 0.0144], ["N", 0.3336, 0.5017, 0.0134], ["N", 0.5069, 0.8382, 0.014], ["N", 0.5017, 0.3298, 0.0138], ["N", 0.6632, 0.6652, 0.015], ["N", 0.8385, 0.9989, 0.0157], ["N", 0.6717, 0.167, 0.0126], ["N", 0.8333, 0.4951, 0.0131], ["N", 0.9987, 0.829, 0.0137], ["N", 0.0029, 0.333, 0.0133], ["Ga", 0.1659, 0.6661, 0.0558], ["Ga", 0.3332, 0.0, 0.0563], ["Ga", 0.1672, 0.1676, 0.0562], ["Ga", 0.3331, 0.5, 0.0558], ["Ga", 0.5014, 0.8344, 0.0561], ["Ga", 0.5005, 0.3327, 0.0558], ["Ga", 0.6658, 0.6665, 0.0566], ["Ga", 0.834, 0.9998, 0.057], ["Ga", 0.6674, 0.1673, 0.0556], ["Ga", 0.8332, 0.4985, 0.0556], ["Ga", 0.9999, 0.8327, 0.0561], ["Ga", 0.0011, 0.3338, 0.0557], ["N", 0.0, 0.5, 0.07], ["N", 0.1667, 0.8333, 0.07], ["N", 0.0, 0.0, 0.07], ["N", 0.1667, 0.3333, 0.07], ["N", 0.3333, 0.6667, 0.07], ["N", 0.3333, 0.1667, 0.07], ["N", 0.5, 0.5, 0.07], ["N", 0.6667, 0.8333, 0.07], ["N", 0.5, 0.0, 0.07], ["N", 0.6667, 0.3333, 0.07], ["N", 0.8333, 0.6667, 0.07], ["N", 0.8333, 0.1667, 0.07], ["Ga", 0.0, 0.5, 0.1123], ["Ga", 0.1667, 0.8333, 0.1123], ["Ga", 0.0, 0.0, 0.1123], ["Ga", 0.1667, 0.3333, 0.1123], ["Ga", 0.3333, 0.6667, 0.1123], ["Ga", 0.3333, 0.1667, 0.1123], ["Ga", 0.5, 0.5, 0.1123], ["Ga", 0.6667, 0.8333, 0.1123], ["Ga", 0.5, 0.0, 0.1123], ["Ga", 0.6667, 0.3333, 0.1123], ["Ga", 0.8333, 0.6667, 0.1123], ["Ga", 0.8333, 0.1667, 0.1123], ["N", 0.1667, 0.6667, 0.1261], ["N", 0.3333, 1.0, 0.1261], ["N", 0.1667, 0.1667, 0.1261], ["N", 0.3333, 0.5, 0.1261], ["N", 0.5, 0.8333, 0.1261], ["N", 0.5, 0.3333, 0.1261], ["N", 0.6667, 0.6667, 0.1261], ["N", 0.8333, 1.0, 0.1261], ["N", 0.6667, 0.1667, 0.1261], ["N", 0.8333, 0.5, 0.1261], ["N", 0.0, 0.8333, 0.1261], ["N", 1.0, 0.3333, 0.1261], ["Ga", 0.1667, 0.6667, 0.1684], ["Ga", 0.3333, 1.0, 0.1684], ["Ga", 0.1667, 0.1667, 0.1684], ["Ga", 0.3333, 0.5, 0.1684], ["Ga", 0.5, 0.8333, 0.1684], ["Ga", 0.5, 0.3333, 0.1684], ["Ga", 0.6667, 0.6667, 0.1684], ["Ga", 0.8333, 1.0, 0.1684], ["Ga", 0.6667, 0.1667, 0.1684], ["Ga", 0.8333, 0.5, 0.1684], ["Ga", 0.0, 0.8333, 0.1684], ["Ga", 1.0, 0.3333, 0.1684], ["N", 0.0, 0.5, 0.1823], ["N", 0.1667, 0.8333, 0.1823], ["N", 0.0, 0.0, 0.1823], ["N", 0.1667, 0.3333, 0.1823], ["N", 0.3333, 0.6667, 0.1823], ["N", 0.3333, 0.1667, 0.1823], ["N", 0.5, 0.5, 0.1823], ["N", 0.6667, 0.8333, 0.1823], ["N", 0.5, 0.0, 0.1823], ["N", 0.6667, 0.3333, 0.1823], ["N", 0.8333, 0.6667, 0.1823], ["N", 0.8333, 0.1667, 0.1823], ["Ga", 0.0, 0.5, 0.2246], ["Ga", 0.1667, 0.8333, 0.2246], ["Ga", 0.0, 0.0, 0.2246], ["Ga", 0.1667, 0.3333, 0.2246], ["Ga", 0.3333, 0.6667, 0.2246], ["Ga", 0.3333, 0.1667, 0.2246], ["Ga", 0.5, 0.5, 0.2246], ["Ga", 0.6667, 0.8333, 0.2246], ["Ga", 0.5, 0.0, 0.2246], ["Ga", 0.6667, 0.3333, 0.2246], ["Ga", 0.8333, 0.6667, 0.2246], ["Ga", 0.8333, 0.1667, 0.2246], ["N", 0.1667, 0.6667, 0.2384], ["N", 0.3333, 1.0, 0.2384], ["N", 0.1667, 0.1667, 0.2384], ["N", 0.3333, 0.5, 0.2384], ["N", 0.5, 0.8333, 0.2384], ["N", 0.5, 0.3333, 0.2384], ["N", 0.6667, 0.6667, 0.2384], ["N", 0.8333, 1.0, 0.2384], ["N", 0.6667, 0.1667, 0.2384], ["N", 0.8333, 0.5, 0.2384], ["N", 0.0, 0.8333, 0.2384], ["N", 1.0, 0.3333, 0.2384], ["H", 0.3333, 1.0, 0.2605], ["H", 0.1667, 0.1667, 0.2605], ["H", 0.3333, 0.5, 0.2605], ["H", 0.5, 0.8333, 0.2605], ["H", 0.6667, 0.6667, 0.2605], ["H", 0.6667, 0.1667, 0.2605], ["H", 0.8333, 0.5, 0.2605], ["H", 0.0, 0.8333, 0.2605], ["H", 1.0, 0.3333, 0.2605], ["O", 0.7809, 0.2304, 0.919], ["Ti", 0.2327, 0.8199, 0.8772], ["O", 0.5287, 0.1809, 0.8975], ["O", 0.6411, 0.3465, 0.6436], ["Ti", 0.5971, 0.1476, 0.9277], ["O", 0.1834, 0.8462, 0.9601], ["O", 0.4921, 0.3657, 0.9172], ["Ti", 0.873, 0.7017, 0.8953], ["O", 0.5273, 0.5623, 0.6445], ["O", 0.8995, 0.1461, 0.69], ["O", 0.9375, 0.9049, 0.7445], ["O", 0.4627, 0.9136, 0.8164], ["Ti", 0.3113, 0.9557, 0.8194], ["O", 0.181, 0.3348, 0.9584], ["Ti", 0.1584, 0.993, 0.9336], ["O", 0.842, 0.6975, 0.6462], ["O", 0.727, 0.8611, 0.9626], ["Ti", 0.1341, 0.2345, 0.8835], ["O", 0.0584, 0.4414, 0.906], ["O", 0.8695, 0.8475, 0.69], ["O", 0.3052, 0.4138, 0.9029], ["O", 0.8729, 0.1427, 0.9622], ["Ti", 0.1784, 0.541, 0.731], ["Ti", 0.2657, 0.5639, 0.887], ["O", 0.3303, 0.0787, 0.7399], ["O", 0.3075, 0.3614, 0.6803], ["O", 0.3793, 0.138, 0.8218], ["Ti", 0.3898, 0.7682, 0.7851], ["O", 0.4956, 0.1616, 0.6902], ["O", 0.1795, 0.8161, 0.6468], ["O", 0.697, 0.9167, 0.7242], ["Ti", 0.6395, 0.0447, 0.8283], ["O", 0.6411, 0.2041, 0.842], ["O", 0.5179, 0.9353, 0.9134], ["O", 0.3771, 0.9828, 0.8612], ["O", 0.1725, 0.9853, 0.6877], ["Ti", 0.1648, 0.6327, 0.6684], ["O", 0.2619, 0.9347, 0.9119], ["O", 0.2912, 0.6148, 0.6965], ["O", 0.3347, 0.8821, 0.7004], ["O", 0.5, 0.0374, 0.646], ["Ti", 0.0352, 0.5745, 0.9227], ["O", 0.7727, 0.6171, 0.9642], ["O", 0.0014, 0.5375, 0.8283], ["O", 0.8514, 0.6863, 0.8563], ["O", 0.7982, 0.3406, 0.6905], ["O", 0.1212, 0.839, 0.7405], ["Ti", 0.4871, 0.1935, 0.8563], ["Ti", 0.8634, 0.9678, 0.9388], ["O", 0.0331, 0.9927, 0.6458], ["Ti", 0.3547, 0.0118, 0.6733], ["O", 0.6624, 0.9482, 0.8576], ["O", 0.9285, 0.7115, 0.7921], ["Ti", 0.4984, 0.481, 0.8887], ["Ti", 0.4001, 0.5515, 0.6745], ["O", 0.2098, 0.1569, 0.9133], ["O", 0.0456, 0.7024, 0.8911], ["O", 0.5143, 0.9797, 0.7543], ["Ti", 0.9101, 0.5149, 0.7099], ["Ti", 0.9407, 0.7446, 0.7524], ["O", 0.5601, 0.648, 0.6943], ["Ti", 0.7001, 0.7241, 0.6668], ["Ti", 0.0136, 0.8421, 0.6692], ["O", 0.9735, 0.8733, 0.9164], ["Ti", 0.1489, 0.037, 0.7378], ["O", 0.0, 0.4777, 0.9582], ["Ti", 0.9528, 0.2991, 0.6696], ["Ti", 0.1304, 0.4787, 0.8244], ["O", 0.2767, 0.8703, 0.7842], ["Ti", 0.9682, 0.6821, 0.8281], ["Ti", 0.1815, 0.1777, 0.6708], ["O", 0.4858, 0.0221, 0.9605], ["O", 0.0557, 0.4582, 0.6948], ["O", 0.0331, 0.4951, 0.6442], ["O", 0.4685, 0.6548, 0.8851], ["O", 0.2625, 0.6824, 0.8599], ["O", 0.3012, 0.7104, 0.749], ["O", 0.0557, 0.3244, 0.8025], ["O", 0.306, 0.156, 0.9605], ["O", 0.5668, 0.7987, 0.7784], ["Ti", 0.3297, 0.9145, 0.7398], ["O", 0.0923, 0.268, 0.6468], ["O", 0.6488, 0.3175, 0.9567], ["Ti", 0.8761, 0.0066, 0.7164], ["O", 0.1406, 0.8307, 0.8402], ["O", 0.1197, 0.1305, 0.8575], ["O", 0.6767, 0.6055, 0.9052], ["O", 0.0203, 0.9966, 0.9618], ["O", 0.7394, 0.071, 0.7972], ["O", 0.6843, 0.8479, 0.6462], ["Ti", 0.594, 0.853, 0.8903], ["Ti", 0.9505, 0.2778, 0.9332], ["O", 0.0135, 0.5332, 0.7423], ["O", 0.801, 0.2108, 0.6436], ["O", 0.826, 0.6014, 0.7285], ["O", 0.4974, 0.3714, 0.8605], ["O", 0.4835, 0.4627, 0.9616], ["O", 0.3183, 0.6409, 0.6459], ["O", 0.356, 0.7279, 0.9632], ["O", 0.1442, 0.1356, 0.7698], ["O", 0.2833, 0.6056, 0.8046], ["O", 0.8493, 0.5375, 0.9179], ["Ti", 0.6678, 0.4861, 0.9394], ["O", 0.1697, 0.4131, 0.8594], ["Ti", 0.3487, 0.8531, 0.941], ["Ti", 0.0598, 0.2382, 0.7685], ["Ti", 0.6682, 0.9693, 0.7613], ["O", 0.9761, 0.1583, 0.9111], ["O", 0.1736, 0.3917, 0.7466], ["O", 0.8917, 0.1196, 0.7505], ["O", 0.3104, 0.1536, 0.6477], ["Ti", 0.3223, 0.3155, 0.9405], ["O", 0.1041, 0.1327, 0.7104], ["Ti", 0.6469, 0.2237, 0.6658], ["O", 0.2449, 0.6933, 0.9131], ["O", 0.7513, 0.8868, 0.9063], ["O", 0.0229, 0.6713, 0.6868]]}, "definitions": "The barrier for holes is the channel's valence edge less the insulator's, and that for electrons is the insulator's conduction edge less the channel's. By our own rule, the glass's valence edge passes over one filled level for every 20 anions, which in oxides usually puts it 0.2 to 0.7 eV under the highest, and with nitrogen can put it further. Its conduction edge passes over up to as many empty levels that are spread over fewer than ten atoms.", "notes_on_the_results": {"known_limit": "Against 12 measured cases on GaN and SiC, ten of this method's conduction edges were within about 0.8 eV, as often high as low. MgO's was about 3 eV too low, and that of an oxide of Al and Ti 1.5 eV too high. So a change in the barrier for electrons between insulators was no better than predicting none. "}, "run_times": ["r²SCAN and HSE06 on the channel's crystal (4 atoms): 11 s on 16 vCPUs (Intel Xeon).", "melt, quench and vibrations of the glass with PET-MAD, 6 runs (105 atoms): 1,273 to 3,228 s each on 4 vCPUs (AMD EPYC, Intel Xeon).", "r²SCAN relaxation of the glass in the DFT code, 6 runs (105 atoms): 143 to 1,404 s each on 16 vCPUs (AMD EPYC, Intel Xeon).", "levels of the glass in the DFT code, once with HSE06 and twice with dielectric-dependent PBE0, 6 runs (105 atoms): 282 to 732 s each on 16 vCPUs (AMD EPYC).", "melt and quench of the insulator on the channel with PET-MAD, 10 runs (285 atoms): 638 to 1,809 s each on 16 vCPUs (AMD EPYC, Intel Xeon).", "r²SCAN relaxation of the stack in the DFT code, 10 runs (375 atoms): 425 to 1,626 s each on 16 vCPUs (AMD EPYC, Intel Xeon)."]}